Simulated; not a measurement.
{"formula": "Hf4IrCu", "space_group": "P4/mmm", "property": "orbital make-up of the electronic states", "method": {"name": "r²SCAN, with Löwdin's projections of the states", "program": "our DFT code", "known_error": "In our tests on 61 crystals, our DFT code and VASP agreed within 0.05 eV on a centre and 1 point on a share nine times in ten, but another choice of orbitals often changes a share by 10 to 60% of itself, and typically moves a centre by 0.1 eV, or by 0.3 for an early metal's d and 0.7 for a metal's p."}, "notes": ["Our DFT code projects the states on free atoms' orbitals, made orthogonal by Löwdin's method, and our own script averages over energy, so counts and shares are approximate.", "A shell's centre is the mean energy of the middle 80% of its filled states, over all its element's atoms, and its marks are the means around their 10% and 90% points. Its count includes its share of the bonds, so a formally empty shell has one too.", "Energies are from the Fermi level, and states are counted down to −12 eV, or −17 for Hf 5d. A shell may have gaps between its marks, so its centre is a mean and needn't be a level. Weight in a distant band can pull a mark far out, and the centre too.", "Densities of states are of both spins, and are converged to about 5%, except beside narrow peaks and in dips. Those at the Fermi level are averaged over about 0.1 eV, so beside a steep edge they take in its tail.", "The rest of the states lies in shells that aren't named, such as most elements' outer s, or in no orbital, as between the atoms. Most metals' empty p shells aren't projected on, so their neighbours' counts and shares take in part of that weight.", "These states are calculated without spin–orbit coupling, which would split Hf 5d and Ir 5d."], "values": {"filled_shells": {"Hf 5d": {"electrons_per_atom": 3.1, "centre_eV": -1.95, "lower_mark_eV": -4.5, "upper_mark_eV": -0.5}, "Ir 5d": {"electrons_per_atom": 8.0, "centre_eV": -3.5, "lower_mark_eV": -4.9, "upper_mark_eV": -1.6}, "Cu 3d": {"electrons_per_atom": 9.7, "centre_eV": -3.43, "lower_mark_eV": -4.0, "upper_mark_eV": -2.5}}, "states_at_the_fermi_level_per_eV_per_atom": 0.47, "mean_states_per_eV_per_atom_in_ranges_from_the_fermi_level": {"−1.5 to 0 eV": 0.9, "−0.3 to 0 eV": 0.5, "0 to 0.3 eV": 0.55, "0 to 1.5 eV": 0.6}, "shares_at_the_fermi_level_percent": {"Hf 5d": 59, "Ir 5d": 15, "Cu 3d": 3, "the rest": 23}, "states_at_the_fermi_level_per_eV_per_atom_of_its_element": {"Hf 5d": 0.42, "Ir 5d": 0.43, "Cu 3d": 0.083}}, "structure": {"cell": {"a": 3.211, "c": 10.89}, "sites": [["Hf", "2g", 0, 0, 0.3427], ["Hf", "2h", 0.5, 0.5, 0.1541], ["Ir", "1a", 0, 0, 0], ["Cu", "1d", 0.5, 0.5, 0.5]], "relaxed_in": "r²SCAN", "starting_structure": "a calculated one from the Alexandria database"}, "ground_state": {"method": "r²SCAN", "program": "our DFT code", "energy_above_hull_meV_per_atom": 58, "magnetic_order": "none"}, "notes_on_the_results": {"notes": ["Within 1.5 eV of the Fermi level the density of states, per eV and atom and averaged over about 0.1 eV, is highest (2.02) at −0.65 eV. It stays above half of that from −0.97 to −0.48 eV. Within 1.5 eV of the Fermi level it is lowest (0.45) at −0.05 eV."]}, "run_times": {"this_property": ["Our DFT code, r²SCAN single point with density of states (6 atoms, 484 k-points, 2,400-point k-mesh for the density of states): 1.7 min on 4 vCPUs (Intel Xeon)."]}}